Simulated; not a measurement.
{"formula": "Ba2TiS4", "space_group": "P2_1/m", "property": "Seebeck coefficient against doping and temperature", "of": {"carriers": "electrons"}, "method": {"name": "Boltzmann equation at a constant relaxation time, on HSE06's bands with spin–orbit coupling, as our own script fitted them to its levels and r²SCAN's", "program": "The DFT code and BoltzTraP2 26.3.1", "known_error": "In our only tests with gaps over 1 eV in r²SCAN, on three oxides and TiCoSb, whose gaps reach 2.2 eV, it fell short of all 14 measured coefficients, typically by a third."}, "notes": ["BoltzTraP2 interpolated the bands from 253 k-points that symmetry leaves distinct, and misses further points near the edges by about 1 meV.", "Each mass is that of one parabolic band with as many electrons and the same conductivity or Seebeck coefficient.", "The values without an axis are for grains of all orientations side by side. In so low a symmetry the axes are the conductivity's principal ones, which are found anew at each doping and temperature.", "While one sign of carrier conducts, the coefficient depends on how the relaxation time changes with energy, and not on its length. The second set of values has scattering in proportion to the density of states, which in doped crystals missed measurements by more, nearly always falling short, and sometimes had the wrong sign.", "The highest power factor is sought among the dopings of 10¹⁷ to 10²¹ per cm³ that give the coefficient the carriers' own sign, and leave the Fermi level within 0.5 eV of the gap.", "Doping only moves the Fermi level in the static crystal's bands, which is crude at 10²¹ per cm³. Phonon drag and polarons are left out, and whether the crystal can be so doped or so heated isn't calculated.", "The remaining notes are on the crystal's structure and ground state.", "The gap in r²SCAN+rVV10 is typically 20 to 30% too narrow, by our tests."], "structure": {"cell": {"a": 6.809, "b": 6.763, "c": 8.972, "beta": 109.54}, "sites": [["Ba", "2e", 0.2054, 0.25, 0.0388], ["Ba", "2e", 0.299, 0.25, 0.5794], ["Ti", "2e", 0.791, 0.25, 0.2116], ["S", "2e", 0.5777, 0.25, 0.3582], ["S", "2e", 0.63, 0.25, 0.9462], ["S", "4f", -0.0097, 0.0059, 0.7241]], "relaxed_in": "r²SCAN+rVV10", "starting_structure": "a calculated one from the Alexandria database"}, "values": {"net_doping_per_cm3": [1e+18, 1e+19, 1e+20, 1e+21], "seebeck_coefficient_microvolt_per_K": {"300 K": [-574, -378, -192, -56], "600 K": [-673, -475, -280, -111], "900 K": [-733, -535, -339, -157]}, "seebeck_coefficient_with_scattering_by_density_of_states_microvolt_per_K": {"300 K": [-496, -301, -127, -2], "600 K": [-600, -402, -209, -41], "900 K": [-661, -463, -266, -83]}, "seebeck_coefficient_by_axis_microvolt_per_K": {"best conducting": {"300 K": [-576, -379, -194, -64], "600 K": [-676, -478, -283, -110], "900 K": [-730, -532, -335, -150]}, "second": {"300 K": [-578, -381, -195, -39], "600 K": [-664, -466, -270, -93], "900 K": [-719, -521, -324, -140]}, "third": {"300 K": [-551, -354, -171, -97], "600 K": [-696, -499, -311, -181], "900 K": [-793, -595, -401, -228]}}, "conductivity_over_relaxation_time_1e18_per_ohm_m_s": {"300 K": [0.019, 0.19, 1.8, 12], "600 K": [0.013, 0.13, 1.3, 9.2], "900 K": [0.0092, 0.092, 0.89, 7.1]}, "conductivity_over_relaxation_time_by_axis_1e18_per_ohm_m_s": {"best conducting": {"300 K": [0.028, 0.27, 2.6, 18], "600 K": [0.02, 0.2, 1.9, 14], "900 K": [0.014, 0.14, 1.4, 11]}, "second": {"300 K": [0.023, 0.23, 2.2, 14], "600 K": [0.016, 0.16, 1.5, 10], "900 K": [0.011, 0.1, 1.0, 7.7]}, "third": {"300 K": [0.0054, 0.053, 0.46, 2.5], "600 K": [0.0036, 0.036, 0.35, 2.9], "900 K": [0.0031, 0.031, 0.31, 2.9]}}, "fermi_level_above_the_conduction_band_bottom_eV": {"300 K": [-0.1, -0.04, 0.02, 0.15], "600 K": [-0.28, -0.16, -0.04, 0.12], "900 K": [-0.49, -0.31, -0.13, 0.07]}, "conductivity_mass_in_electron_masses": {"300 K": [1.5, 1.5, 1.6, 2.4], "600 K": [2.1, 2.1, 2.2, 3.1], "900 K": [3.1, 3.1, 3.2, 4.0]}, "seebeck_mass_in_electron_masses": {"300 K": [1.9, 1.9, 1.9, 1.9], "600 K": [2.0, 2.0, 2.0, 2.0], "900 K": [2.1, 2.1, 2.1, 2.2]}, "highest_power_factor_over_relaxation_time_1e10_W_per_m_K2_s": {"300 K": 6.8, "600 K": 13, "900 K": 18}, "doping_at_that_power_factor_per_cm3": {"300 K": 2e+20, "600 K": 4e+20, "900 K": 7e+20}, "seebeck_coefficient_at_that_power_factor_microvolt_per_K": {"300 K": -152, "600 K": -170, "900 K": -179}, "gap_of_these_bands_eV": 3.29}, "ground_state": {"method": "r²SCAN+rVV10", "program": "dft", "energy_above_hull_meV_per_atom": 0, "magnetic_order": "none"}, "notes_on_the_results": {"notes": ["The bands are r²SCAN's, corrected by a fit to HSE06's own levels at 48 k-points. Near the edges the fit misses a point that is left out of it by about 11 meV, on average.", "The bands have a gap of 3.29 eV, against a gap of 2.65 eV in r²SCAN with spin–orbit coupling.", "Within 0.3 eV of their bottom, the conduction bands have minima at the zone-boundary point k = (0.5, 0, 0) (one valley), at the zone-boundary point k = (0, 0.5, 0) (one valley, 0.23 eV higher), at a point near k = (0, 0.22, 0) (2 valleys, 0.23 eV higher) and at the zone-boundary point k = (0, 0, 0.5) (one valley, 0.28 eV higher). Here k is in the reciprocal axes of the conventional cell. Near the conduction band's bottom the fit misses one of HSE06's own levels by 60 meV, so a valley there may be only the fit's, and the electrons' masses and coefficients may be well off. Valleys with a barrier of under 15 meV between them count as one."]}, "run_times": {"this_property": ["r²SCAN single point, 2 runs (14 atoms): 12 s (24 k-points) and 25 s (96 k-points) on 4 vCPUs (AMD EPYC).", "r²SCAN single point with band energies, 3 runs (14 atoms, 24 k-points): from 9 s (bands at 50 k-points) to 17 s (bands at 86 k-points) on 16 vCPUs (AMD EPYC), summing to 36 s.", "r²SCAN single point with band energies (14 atoms, 24 k-points, bands at 10 k-points): 15 s on 4 vCPUs (AMD EPYC).", "r²SCAN+SOC single point with band energies, 7 runs (14 atoms, 24 k-points): from 10 s (bands at 7 k-points) to 54 s (bands at 115 k-points) on 16 vCPUs, summing to 3.7 min.", "Gaussian-process model of a hybrid's correction to the bands, 4 runs: 2 to 3 s each on 4 vCPUs (Intel Xeon), summing to 11 s.", "HSE06+SOC single point with band energies, 3 runs (14 atoms, 12 k-points, light settings): from 81 s to 4.7 min (both of those: bands at 12 k-points) on 16 vCPUs, summing to 7.7 min.", "BoltzTraP2, band interpolation and Boltzmann transport (14 atoms, 18 bands, 253 irreducible k-points): 4 s on 4 vCPUs (Intel Xeon).", "BoltzTraP2, band interpolation and search for valleys (14 atoms, 18 bands, 253 irreducible k-points): 2 s on 4 vCPUs (Intel Xeon).", "Together these used 3.3 vCPU-hours."]}}